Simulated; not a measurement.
{"formula": "La3BiO7", "space_group": "Cmcm", "property": "phonon spectrum", "method": {"name": "harmonic phonons by finite displacements in r²SCAN", "program": "The DFT code for the forces and phonopy 4.13 for the interpolation, with our own scripts for the force constants and sums", "known_error": "In our tests of r²SCAN on insulators without moments, the highest optical frequency at Γ, without any longitudinal shift, was typically 1.3% from the measured one (91 crystals) and the entropy at 298 K 1.2% (62), with nine in ten within about 6 and 4%, but one soft polar mode was 30% too low."}, "notes": ["The force constants are from frozen waves at 6 distinct wavevectors, on a superlattice that is at least 13 Å across.", "The LO–TO splitting is from Born charges and ε∞ found by perturbation theory with r²SCAN.", "The sums over the modes are given whether or not the crystal survives to each temperature, and leave out anharmonicity and thermal expansion.", "An instability between the calculated wavevectors could be missed, as could a weak one to a uniform strain.", "The Debye temperature is that of a Debye spectrum with the same mean frequency, and can lie far from the usual one, which rests on the sound waves.", "The dispersion's lines are in the reciprocal axes of the conventional cell, and run from Γ up to the wave that doubles the primitive cell. A point with * is interpolated, which is least sure for the lowest branches, and can make a real mode imaginary. At ζ = 0 the longitudinal modes have their shift for that direction.", "Wavevectors q are in the reciprocal axes of the conventional cell.", "The vibrations are calculated without spin–orbit coupling, which can shift them with such heavy atoms.", "The remaining notes are on the crystal's structure and ground state.", "The gap in r²SCAN is typically 20 to 30% too narrow, by our tests."], "structure": {"cell": {"a": 11.244, "b": 7.741, "c": 7.941}, "sites": [["La", "4a", 0, 0, 0], ["La", "8g", 0.229, 0.2903, 0.25], ["Bi", "4b", 0, 0.5, 0], ["O", "4c", 0, 0.4086, 0.25], ["O", "8g", 0.1312, 0.021, 0.25], ["O", "16h", 0.1284, 0.3075, 0.535]], "relaxed_in": "r²SCAN", "starting_structure": "a guess, made by putting other elements into another crystal's structure, and relaxing or resizing it with learned potentials"}, "values": {"has_imaginary_modes": false, "highest_frequency_cm-1": 680, "optical_frequencies_at_gamma_cm-1": [47, 50, 81, 82, 89, 92, 97, 98, 108, 119, 121, 123, 123, 128, 129, 129, 158, 163, 165, 165, 178, 180, 184, 186, 200, 208, 230, 239, 246, 256, 261, 264, 268, 273, 277, 281, 288, 299, 306, 309, 312, 320, 321, 339, 348, 378, 393, 404, 406, 416, 438, 444, 476, 497, 503, 503, 525, 539, 546, 583, 605, 621, 680], "frequencies_at_zone_boundary_cm-1": {"q = (1, 0, 0)": [39, 52, 55, 79, 82, 83, 84, 87, 89, 90, 90, 94, 97, 115, 116, 128, 133, 134, 136, 139, 160, 164, 170, 172, 187, 190, 208, 210, 225, 226, 245, 251, 252, 255, 258, 259, 262, 288, 294, 302, 306, 311, 314, 329, 334, 335, 336, 345, 370, 387, 398, 398, 420, 448, 466, 478, 494, 496, 509, 529, 533, 595, 599, 618, 623, 676], "q = (1/2, 1/2, 0)": [42, 51, 56, 62, 62, 67, 69, 85, 98, 104, 104, 105, 111, 112, 113, 120, 124, 135, 146, 146, 160, 164, 168, 184, 188, 191, 199, 219, 220, 235, 235, 240, 241, 256, 259, 264, 284, 285, 296, 299, 299, 302, 320, 324, 325, 340, 342, 347, 348, 399, 416, 419, 422, 453, 469, 477, 479, 501, 512, 535, 544, 581, 606, 609, 622, 677], "q = (0, 0, 1/2)": [44, 44, 61, 61, 69, 69, 89, 89, 99, 99, 103, 103, 117, 117, 124, 124, 142, 142, 145, 145, 153, 153, 156, 156, 178, 178, 199, 199, 238, 238, 238, 238, 254, 254, 274, 274, 280, 280, 301, 301, 310, 310, 320, 320, 333, 333, 334, 334, 395, 395, 426, 426, 434, 434, 457, 457, 499, 499, 539, 539, 564, 564, 566, 566, 672, 672], "q = (1/2, 1/2, 1/2)": [46, 46, 65, 65, 80, 80, 86, 86, 90, 90, 105, 105, 110, 110, 130, 130, 142, 142, 151, 151, 154, 154, 168, 168, 180, 180, 204, 204, 226, 226, 236, 236, 251, 251, 260, 260, 281, 281, 307, 307, 317, 317, 319, 319, 329, 329, 335, 335, 366, 366, 421, 421, 446, 446, 461, 461, 495, 495, 542, 542, 562, 562, 576, 576, 666, 666], "q = (1, 0, 1/2)": [47, 47, 73, 73, 83, 83, 86, 86, 94, 94, 94, 94, 114, 114, 124, 124, 125, 125, 150, 150, 163, 163, 166, 166, 190, 190, 192, 192, 231, 231, 232, 232, 251, 251, 260, 260, 287, 287, 294, 294, 315, 315, 326, 326, 339, 339, 343, 343, 359, 359, 399, 399, 455, 455, 468, 468, 473, 473, 544, 544, 570, 570, 571, 571, 667, 667]}, "dispersion_cm-1": {"(ζ, 0, 0)": {"ζ = 0": [0, 0, 0, 47, 50, 81, 83, 89, 92, 97, 98, 108, 119, 121, 123, 123, 128, 129, 129, 163, 165, 165, 177, 178, 183, 184, 186, 200, 208, 239, 244, 246, 261, 264, 268, 273, 273, 281, 288, 299, 300, 309, 312, 320, 321, 339, 348, 378, 387, 393, 404, 406, 416, 438, 476, 481, 497, 503, 503, 525, 546, 583, 605, 610, 621, 680], "ζ = 1/2*": [42, 45, 49, 50, 82, 82, 85, 86, 88, 92, 101, 104, 106, 108, 112, 118, 122, 127, 145, 151, 155, 159, 176, 181, 183, 194, 202, 218, 219, 222, 244, 249, 254, 257, 263, 266, 276, 289, 290, 293, 301, 309, 314, 319, 327, 344, 345, 357, 379, 384, 398, 414, 415, 450, 468, 475, 489, 496, 524, 527, 529, 591, 602, 614, 622, 678], "ζ = 1": [39, 52, 55, 79, 82, 83, 84, 87, 89, 90, 90, 94, 97, 115, 116, 128, 133, 134, 136, 139, 160, 164, 170, 172, 187, 190, 208, 210, 225, 226, 245, 251, 252, 255, 258, 259, 262, 288, 294, 302, 306, 311, 314, 329, 334, 335, 336, 345, 370, 387, 398, 398, 420, 448, 466, 478, 494, 496, 509, 529, 533, 595, 599, 618, 623, 676]}, "(0, ζ, 0)": {"ζ = 0": [0, 0, 0, 50, 71, 81, 82, 89, 92, 97, 98, 108, 121, 123, 123, 128, 129, 129, 158, 158, 163, 165, 166, 178, 180, 184, 189, 200, 208, 230, 239, 256, 261, 262, 264, 268, 273, 277, 281, 288, 299, 306, 309, 312, 320, 339, 348, 375, 383, 404, 406, 416, 430, 444, 474, 476, 497, 503, 503, 525, 539, 583, 605, 608, 621, 680], "ζ = 1/2*": [34, 43, 53, 66, 67, 70, 86, 87, 89, 89, 100, 102, 110, 115, 115, 122, 122, 141, 149, 152, 160, 161, 173, 183, 185, 191, 193, 213, 217, 223, 240, 240, 243, 251, 265, 268, 281, 290, 297, 297, 302, 304, 319, 319, 323, 336, 341, 352, 359, 401, 405, 419, 431, 442, 471, 477, 492, 493, 523, 530, 530, 592, 600, 611, 622, 677], "ζ = 1": [39, 52, 55, 79, 82, 83, 84, 87, 89, 90, 90, 94, 97, 115, 116, 128, 133, 134, 136, 139, 160, 164, 170, 172, 187, 190, 208, 210, 225, 226, 245, 251, 252, 255, 258, 259, 262, 288, 294, 302, 306, 311, 314, 329, 334, 335, 336, 345, 370, 387, 398, 398, 420, 448, 466, 478, 494, 496, 509, 529, 533, 595, 599, 618, 623, 676]}, "(0, 0, ζ)": {"ζ = 0": [0, 0, 0, 47, 52, 81, 82, 89, 92, 97, 102, 108, 119, 121, 123, 123, 128, 129, 129, 158, 163, 165, 165, 178, 180, 184, 186, 200, 230, 239, 246, 256, 260, 264, 265, 268, 273, 277, 281, 288, 306, 309, 312, 320, 321, 339, 348, 378, 393, 404, 406, 416, 438, 438, 444, 476, 497, 503, 525, 538, 539, 546, 583, 605, 658, 680], "ζ = 1/4*": [27, 35, 50, 50, 56, 81, 84, 85, 98, 99, 103, 105, 114, 117, 121, 126, 130, 133, 146, 147, 155, 159, 165, 176, 176, 179, 187, 212, 219, 237, 243, 251, 262, 263, 267, 276, 276, 279, 280, 294, 302, 313, 317, 320, 325, 337, 344, 354, 393, 401, 418, 425, 437, 438, 442, 470, 497, 502, 533, 538, 547, 548, 578, 592, 664, 678], "ζ = 1/2": [44, 44, 61, 61, 69, 69, 89, 89, 99, 99, 103, 103, 117, 117, 124, 124, 142, 142, 145, 145, 153, 153, 156, 156, 178, 178, 199, 199, 238, 238, 238, 238, 254, 254, 274, 274, 280, 280, 301, 301, 310, 310, 320, 320, 333, 333, 334, 334, 395, 395, 426, 426, 434, 434, 457, 457, 499, 499, 539, 539, 564, 564, 566, 566, 672, 672]}}, "density_of_states": {"bin_width_cm-1": 40, "percent_of_modes": [0, 8, 14, 10, 9, 7, 8, 10, 8, 3, 4, 5, 3, 4, 4, 1, 3]}, "mean_frequency_cm-1": 276, "mean_frequency_by_element_cm-1": {"La": 129, "Bi": 162, "O": 354}, "debye_temperature_of_the_mean_frequency_K": 529, "widest_gap_cm-1": 0, "zero_point_energy_meV_per_atom": 51.2, "vibrational_free_energy_meV_per_atom": {"50 K": 51, "100 K": 48, "200 K": 35, "298 K": 13, "600 K": -94, "1000 K": -293}, "vibrational_entropy_J_per_K_mol_atoms": {"50 K": 2.5, "100 K": 7.7, "200 K": 17.7, "298 K": 25.4, "600 K": 41.3, "1000 K": 53.6}, "isochoric_heat_capacity_J_per_K_mol_atoms": {"50 K": 4.8, "100 K": 10.7, "200 K": 17.8, "298 K": 21.0, "600 K": 23.8, "1000 K": 24.5}, "isochoric_specific_heat_at_298_K_J_per_g_K": 0.312, "mean_on_site_force_constant_N_per_m": {"La": 174, "Bi": 478, "O": 140}, "rms_displacement_along_one_axis_at_298_K_Å": {"La": 0.079, "Bi": 0.06, "O": 0.109}, "rms_displacement_along_one_axis_at_0_K_Å": {"La": 0.034, "Bi": 0.026, "O": 0.063}, "rms_displacement_by_axis_at_298_K_Å": {"La": {"a": 0.073, "b": 0.091, "c": 0.071}, "Bi": {"a": 0.057, "b": 0.065, "c": 0.055}, "O": {"a": 0.11, "b": 0.125, "c": 0.088}}}, "ground_state": {"method": "r²SCAN", "program": "dft", "energy_above_hull_meV_per_atom": 10, "magnetic_order": "none"}, "notes_on_the_results": {"notes": ["The optical frequencies at Γ are without the shift of the longitudinal modes, which takes none above the highest.", "The zone's boundary is listed only where a wave doubles the cell. The softest mode there has 83% of its kinetic energy on La and 14% on O, and moves the atoms mostly along b. La moves furthest.", "The spectrum has no gap wider than 6 cm⁻¹.", "The remaining notes are on the crystal's structure and ground state.", "The crystal lies 10 meV per atom above another structure of this formula, one from Alexandria in space group Cmcm too but with its atoms arranged differently."]}, "run_times": {"this_property": ["r²SCAN single point (22 atoms, 64 k-points): 33 s on 4 vCPUs (AMD EPYC).", "r²SCAN single point, 90 runs: from 12 s (22 atoms, 64 k-points) to 56 s (44 atoms, 32 k-points) on 16 vCPUs (AMD EPYC), summing to 46 min.", "r²SCAN DFPT permittivity and Born charges with their ground state (22 atoms, 48 k-points, further k-points of its own for the field's response): 20 s on 16 vCPUs (AMD EPYC).", "phonopy, phonon spectrum and thermal properties from given force constants (22 atoms): 4 s on 4 vCPUs (AMD EPYC).", "phonopy, phonon density of states from given force constants (22 atoms): 2 s on 4 vCPUs (AMD EPYC).", "phonopy, phonon dispersion from given force constants (22 atoms): 2 s on 4 vCPUs (AMD EPYC).", "Together these used 12 vCPU-hours."]}}